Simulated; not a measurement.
{"formula": "Er(SO4)(OH)", "space_group": "P2_1/c", "property": "band gap", "method": {"name": "HSE06, without phonons or spin–orbit coupling", "program": "our DFT code"}, "notes": ["Real 4f levels can lie within the gap, and absorb light below it.", "The remaining notes are on the crystal's structure and ground state.", "Er is calculated as trivalent, with its 4f electrons held in the core, so their moment and levels are left out. Its PAW file is pslibrary's, regenerated with an added f projector that was set by agreement with VASP."], "values": {"band_gap_eV": 7.73, "gap_type": "direct", "valence_top_at": "Γ", "conduction_bottom_at": "Γ", "least_direct_gap_eV": 7.73}, "structure": {"cell": {"a": 7.894, "b": 10.875, "c": 10.858, "beta": 132.34}, "sites": [["Er", "4e", 0.2131, 0.0623, 0.3724], ["Er", "4e", 0.2779, 0.5738, 0.5901], ["H", "4e", 0.0428, 0.119, 0.879], ["H", "4e", 0.4484, 0.5868, 0.142], ["S", "4e", 0.1344, 0.1694, 0.6354], ["S", "4e", 0.411, 0.6919, 0.367], ["O", "4e", 0.0306, 0.544, 0.6303], ["O", "4e", 0.0494, 0.5935, 0.9014], ["O", "4e", 0.0991, 0.2006, 0.1592], ["O", "4e", 0.1237, 0.1703, 0.4949], ["O", "4e", 0.2323, 0.6274, 0.3528], ["O", "4e", 0.3171, 0.741, 0.2046], ["O", "4e", 0.3569, 0.1226, 0.7846], ["O", "4e", 0.4045, 0.1051, 0.0733], ["O", "4e", 0.4855, 0.0114, 0.3576], ["O", "4e", 0.4985, 0.7055, 0.9843]], "relaxed_in": "r²SCAN", "starting_structure": "a measured one from the Crystallography Open Database"}, "ground_state": {"method": "r²SCAN", "program": "our DFT code", "energy_above_hull_meV_per_atom": 0, "band_gap_eV": 6.49, "magnetic_order_without_4f_moments": "none"}, "notes_on_the_results": {"on_the_method": {"known_error": "In our tests on 19 crystals other than halides to which it gave over 6 eV, HSE06 missed the measured gap, mostly an edge of absorption, by 0.65 eV on average, and was usually too narrow."}}, "run_times": {"this_property": ["Our DFT code, HSE06 single point with band energies (64 atoms, 8 k-points, bands at 6 k-points): 9.5 min on 32 vCPUs (AMD EPYC)."]}}